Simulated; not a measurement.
{"material": "Two layers of PtS₂, antiparallel, in a vertical field", "series": ["Two layers of PtS₂, antiparallel: the vertical field changes"], "method": "Plane-wave PAW DFT in VASP, for free-standing layers, in r²SCAN+rVV10, rev-vdW-DF2 and LDA at 400 eV and 12×12 k-points. Each method's structures were relaxed with no field or carriers, and their atoms are held, so only the electrons respond. A uniform field is applied across the layers, with a dipole correction. The stated field is the one in the vacuum, which is D/ε₀, and is positive upward. HSE06 gives single points on the r²SCAN+rVV10 structures, at 350 eV and 9×9 k-points. Levels are generalised Kohn–Sham ones, on the mesh and the lines of symmetry, or for HSE06 on its mesh and at the main method's edges and valleys. There is no spin or spin–orbit coupling. Each layer's type of structure is assumed, and it may never have been made in that form. The FFT grids are set by hand, so that compared runs share them, and VASP warns wherever one is under its accurate size.", "definitions": "A stacking's letters are its planes' sites from the bottom, with capitals for the anions and a space between layers. Two layers are parallel if the sites run the same way from the first plane of each to its second. In the eclipsed stacking the facing anions lie over each other, and the hollow ones are a third and two thirds of the cell's long diagonal from it. The bridge lies midway between the hollows. The second hollow is the first's mirror image, and so has these gaps and energies, and the opposite steps, at the opposite fields. The potential's step is the electrostatic potential in the vacuum above less that below, and so is positive where the dipole points up. Here the applied field's own drop is taken out, so the step has the layers' own dipole and the induced one. The screened thickness is the step's slope against the field, which for a uniform slab is its thickness times 1 − 1/ε. A gap is null where it wasn't calculated, or where the vacuum's own levels come near the conduction edge. Each list runs over the stated points.", "known_errors": ["The response to a field wasn't checked against measurements. With no field, r²SCAN+rVV10's steps are 10% off measured ones in bilayers and 20% in thicker stacks, for BN and dichalcogenides. It puts MoS₂'s above those of WS₂, MoSe₂ and WSe₂, where the one study of all four puts it lowest.", "With the atoms held, the lattice's own response is missing.", "Band edges and gaps weren't checked against measurements. These methods' gaps, HSE06's included, are usually under a free layer's quasiparticle gap."], "fields_V_per_nm": [-2, -1, -0.4, 0, 0.4, 1, 2], "first hollow (AbC AcB)": {"potential's_step_mV": {"r²SCAN+rVV10": [-1728.1, -816.0, -269.0, 95.7, 460.3, 1007.3, 1919.0], "LDA": [-1674.2, -767.0, -222.8, 139.9, 502.6, 1046.6, 1953.3], "HSE06": [-1694.3, null, null, 91.8, null, null, 1877.9]}, "screened_thickness_A": {"r²SCAN+rVV10": 9.12, "LDA": 9.07, "HSE06": 8.93}, "gap_eV": {"r²SCAN+rVV10": [1.322, 1.342, 1.351, 1.356, 1.359, 1.361, 1.36], "LDA": [0.899, 0.908, 0.913, 0.916, 0.918, 0.921, 0.925], "HSE06": [1.904, null, null, 1.944, null, null, 1.944]}}, "energies_meV_per_cell": {"the bridge over the first hollow (AbC AcB)": {"r²SCAN+rVV10": [21.2, 21.8, 22.16, 22.39, 22.61, 22.94, 23.48], "LDA": [28.3, 29.2, 29.72, 30.05, 30.38, 30.86, 31.62]}}, "r²SCAN+rVV10_structure_of_the_first_hollow": {"cell_A": [[3.0547, -1.7636, 0.0], [3.0547, 1.7636, 0.0], [0.0, 0.0, 23.0]], "fractional_positions": {"S": "0.0000 0.0000 0.3281; 0.6667 0.6667 0.4364; 0.0000 0.0000 0.5635; 0.3333 0.3333 0.6720", "Pt": "0.3333 0.3333 0.3824; 0.6667 0.6667 0.6176"}}, "run_times": ["r²SCAN+rVV10 relaxation in VASP, 3 runs (3 to 6 atoms): 111 to 285 s each on 8 vCPUs (AMD EPYC).", "r²SCAN+rVV10 relaxation in VASP (6 atoms): 301 s on 16 vCPUs (AMD EPYC).", "r²SCAN+rVV10 single point and bands in a field in VASP, 6 runs (6 atoms): 88 to 194 s each on 16 vCPUs (AMD EPYC).", "r²SCAN+rVV10 single point and bands in VASP (6 atoms): 364 s on 16 vCPUs (AMD EPYC).", "r²SCAN+rVV10 single point and bands in a field in VASP, 6 runs (6 atoms): 87 to 96 s each on 32 vCPUs (AMD EPYC, Intel Xeon).", "r²SCAN+rVV10 single point and bands in VASP (6 atoms): 63 s on 32 vCPUs (AMD EPYC).", "rev-vdW-DF2 relaxation in VASP, 3 runs (3 to 6 atoms): 74 to 284 s each on 8 vCPUs (AMD EPYC).", "rev-vdW-DF2 single point and bands in a field in VASP, 6 runs (6 atoms): 88 to 111 s each on 8 vCPUs (AMD EPYC).", "rev-vdW-DF2 single point and bands in VASP (6 atoms): 280 s on 8 vCPUs (AMD EPYC).", "rev-vdW-DF2 single point and bands in a field in VASP, 6 runs (6 atoms): 54 to 132 s each on 16 vCPUs (AMD EPYC).", "rev-vdW-DF2 single point and bands in VASP (6 atoms): 72 s on 16 vCPUs (AMD EPYC).", "LDA relaxation in VASP, 3 runs (3 to 6 atoms): 38 to 231 s each on 8 vCPUs (AMD EPYC, Intel Xeon).", "LDA single point and bands in a field in VASP, 6 runs (6 atoms): 72 to 141 s each on 8 vCPUs (AMD EPYC, Intel Xeon).", "LDA single point and bands in VASP (6 atoms): 370 s on 8 vCPUs (AMD EPYC).", "LDA single point and bands in a field in VASP, 6 runs (6 atoms): 62 to 145 s each on 16 vCPUs (AMD EPYC).", "LDA single point and bands in VASP (6 atoms): 62 s on 16 vCPUs (AMD EPYC).", "HSE06-D3(BJ) single point in VASP, 3 runs (6 atoms): 302 to 537 s each on 32 vCPUs (AMD EPYC, Intel Xeon)."]}